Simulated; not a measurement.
{"formula": "ScRu2Si2", "space_group": "Pbcm", "property": "Mössbauer parameters", "of": {"nucleus": "99Ru"}, "method": {"name": "r²SCAN", "program": "dft", "known_error": "In our tests its isomer shifts missed 11 measured ones by 0.06 mm/s on average, of a range of 1.9."}, "notes": ["The parameters are for atoms at rest. Velocities are for the γ ray of 89.4 keV. The coupling is eQVzz, for the excited level's tabulated quadrupole moment Q of +231 mb (Stone, IAEA, INDC(NDS)-0833, 2021). A site's number counts its element's sites in the structure's order.", "The hyperfine field rests on the calculated magnetic order, leaves out its orbital and dipolar parts, which can be as large, and isn't given as a value. In our tests on two oxides, with parallel spins, it was 0.9 and 2.9 times the measured one.", "The isomer shift is against Ru metal, from the density at the nucleus by a straight line that is fitted to the measured shifts of 11 sites. Four of those are complex ions, which we calculated in salts of our own choice. We haven't compared this nucleus's calculated couplings with measured ones.", "The gradients are those of the magnetic state, whose order, uneven filling of the orbitals or slight distortion can give a site a gradient or an asymmetry that the structure's symmetry forbids.", "The remaining notes are on the crystal's structure and ground state.", "r²SCAN can give a metal moments that are too large, or that the real one lacks, and can choose the wrong order."], "caution": "The crystal's structure or ground state is in some doubt; see the notes after the results.", "values": {"sites": {"Ru1": {"isomer_shift_mm_per_s": -0.29, "quadrupole_coupling_mm_per_s": -0.69, "Vzz_1e21_V_per_m2": -8.88, "asymmetry": 0.17, "Vzz_axis": "at 42° to its shortest bond (to Si)", "contact_hyperfine_field_T": null}, "Ru2": {"isomer_shift_mm_per_s": -0.27, "quadrupole_coupling_mm_per_s": -0.64, "Vzz_1e21_V_per_m2": -8.26, "asymmetry": 0.1, "Vzz_axis": "at 45° to its shortest bond (to Si)", "contact_hyperfine_field_T": null}}, "mean_isomer_shift_mm_per_s": -0.28}, "structure": {"cell": {"a": 7.642, "b": 7.327, "c": 5.22}, "sites": [["Sc", "4d", 0.2447, 0.0958, 0.25], ["Ru", "4c", 0.8854, 0.25, 0], ["Ru", "4d", 0.3834, 0.4886, 0.25], ["Si", "4c", 0.542, 0.25, 0], ["Si", "4d", 0.0816, 0.4484, 0.25]], "relaxed_in": "r²SCAN", "starting_structure": "a guess, made by putting other elements into another crystal's structure, and relaxing or resizing it with learned potentials"}, "ground_state": {"method": "r²SCAN", "program": "dft", "energy_above_hull_meV_per_atom": 14, "magnetic_order": "antiferromagnetic"}, "notes_on_the_results": {"notes": ["At Ru1 the calculation gives a contact hyperfine field of size 15.6 T.", "At Ru2 the calculation gives a contact hyperfine field of size 1.9 T.", "By Löwdin's projections, Ru1's d orbitals hold 7.42 electrons, and dxy + dx²−y² − (dxz + dyz)/2 − dz² is +0.02, with z along the axis of Vzz; Ru2's d orbitals hold 7.58 electrons, and dxy + dx²−y² − (dxz + dyz)/2 − dz² is −0.03, with z along the axis of Vzz. These counts move charge from anions to cations, so they compare only between sites with like neighbours, and to about 0.03 electron. A positive imbalance makes Vzz more positive, but uneven p orbitals, which aren't counted, often outweigh it.", "The remaining notes are on the crystal's structure and ground state.", "The ground state leaves out spin–orbit coupling, which is strong on Ru, and can change or remove the moments, and with them the order and any gap."]}, "run_times": {"this_property": ["r²SCAN single point with electric field gradients, 2 runs (20 atoms, spin-polarised): 70 s (300 k-points) and 2.1 min (648 k-points) on 16 vCPUs (AMD EPYC).", "r²SCAN single point (20 atoms, 300 k-points, spin-polarised): 1.7 min on 16 vCPUs (AMD EPYC).", "Together these used 79 vCPU-minutes."]}}